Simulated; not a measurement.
{"material": "amorphous Ta₂O₅", "defect": "Se in place of O", "method": "These results are calculated by density functional theory, in the hybrid HSE06 unless a key names another functional. The film is modelled by 6 periodic cells, with no surface, which were chosen from 8 for a low energy and a wide gap. First the learned potential PET-MAD-S 1.6 quenched them from the melt at about 70 K/ps, with springs to keep hot anions from pairing. r²SCAN then aged each by keeping whichever of over 100 local disturbances lowered it, and r²SCAN+rVV10 relaxed it to zero stress. Plain r²SCAN then relaxed its atoms once more. Each site is a random O atom of a cell. The film only relaxes about the defect, and isn't melted or annealed with it, so an impurity that was there during growth may be bonded otherwise. Our plane-wave PAW DFT code relaxed each charge at fixed volume and spin, first in r²SCAN (500 eV) from distorted starts and from the neighbouring charges' structures, and then in HSE06 (450 eV) from the best of those, at Γ. Spin–orbit coupling and zero-point motion are left out. Charged cells have Kumagai and Oba's correction, and vertical levels that of Gake et al., both in our own code, with the film's dielectric constants from perturbation theory in r²SCAN, at Γ in one to three of its cells.", "known_error": "In our tests, mostly on vacancies, H and main-group guests in oxides and nitrides, a site's thermodynamic level in HSE06 moved by 0.05 eV in VASP at the same structures (root mean square), by 0.2 in a cell four times as large, and by 0.2 with 60% more starts, which moved a mean of six sites by 0.1. Most hardly moved, and a few by 1 eV or more. Those starts moved HSE06's vertical levels by 0.4 eV, and formation energies in both HSE06 and r²SCAN by 0.2, apart from two sites in Si₃N₄. Where we compared them, HSE06's gaps of such cells lay from about 1.5 eV under measured ones (SiO₂ and AlN) to about 1 over (Nb₂O₅), so whether a level near an edge is in a real film's gap isn't settled.", "check_against_measurements": "In HSE06, eleven vertical levels in amorphous oxides were 0.9 eV from measured absorption, photoemission and detrapping energies (root mean square), which misses our bar of 0.6, though an absorption also has the attraction that these leave out. The error in a change was 1.2 eV, against 2.1 for predicting none. HSE06's thermodynamic levels in two silicate glasses failed against redox potentials in melts: under 80% of pairs were in order, and changes were worse than predicting none. A melt compensates each charge and these cells don't, and the errors follow the defect's charge, by about 1 eV for each unit.", "definitions": "A level is the Fermi level at which two relaxed charges are equal in energy, whatever barrier lies between them. A vertical level keeps the atoms of its first charge, and has no attraction between electron and hole. Each method's edges are its own highest filled and lowest empty levels of the same cell with nothing added. They can be tail states, and they and the film's own traps can lie on the miscoordinated atoms that a fast quench leaves. U is the level at which a charge gains an electron less that at which it loses one. It is given only at sites where every carrier is on or beside the defect, so its mean needn't be the difference of the mean levels. A carrier counts as spread if under about half of it lies in a sphere of 15 atoms' volume. So small a cell can't hold a shallow, hydrogen-like state. A state with no unpaired electron is spin-restricted. Each method has its own state of each charge, which is the lowest that it found, except that one with a spread carrier has to be 0.7 eV lower to count, and one with a carrier trapped elsewhere 0.5 eV. Charges that weren't tried can be lower, as the film itself can trap further carriers. A bond is any contact within 0.45 Å of the covalent radii's sum that no third atom bridges at over 80°. Formation energies have the Fermi level at the method's own valence edge, and exchange atoms with trigonal Se and O₂ molecules. They leave out what the glass itself gained, where undoing the defect shows a gain. An atom's spin or share is that in its Voronoi cell.", "charges_tried": ["+2", "+1", "0", "−1"], "site": "4 of 6", "place_angstrom": [4.39, 12.11, 4.33], "bonds_of_the_O_that_was_there_in_r2scan": "Ta at 1.94, Ta at 2.08, Ta at 2.09 Å", "the_host_cells_atoms_by_number_of_bonds_in_r2scan": {"O": {"2": 60, "3": 15}, "Ta": {"4": 1, "5": 14, "6": 14, "7": 1}}, "structure_before_relaxing_made_from_the_r2scan_host": {"lattice_angstrom": [[11.385, -0.149, 0.019], [-0.15, 11.592, -0.033], [0.018, -0.032, 11.585]], "positions_angstrom": {"O1": [10.08, 2.67, 7.03], "O2": [6.6, 0.81, 3.03], "O3": [1.36, 6.99, 7.25], "O4": [3.78, 0.42, 7.86], "O5": [0.48, 7.33, 9.8], "O6": [8.26, 4.22, 11.68], "O7": [0.49, 2.14, 9.58], "O8": [6.89, 9.37, 9.47], "O9": [7.6, 3.61, 7.08], "O10": [2.51, 10.36, 0.51], "O11": [4.69, 9.65, 7.81], "O12": [7.02, 8.35, 1.96], "O13": [11.04, 9.82, 5.12], "O14": [7.84, -1.3, 3.63], "O15": [6.18, 9.3, 5.57], "O16": [6.3, 3.47, 1.63], "O17": [3.3, 6.65, 11.03], "O18": [7.62, 5.57, 5.23], "O19": [2.9, 8.93, 9.8], "O20": [3.16, 3.26, 3.51], "O21": [10.96, 4.2, 2.57], "O22": [5.86, 11.61, 6.14], "O23": [5.0, 9.76, 3.15], "O24": [5.49, 5.91, 6.39], "O25": [0.71, 3.21, 4.6], "O26": [2.99, 5.38, 8.45], "O27": [10.39, 6.23, 0.28], "O28": [1.05, 8.03, 0.74], "O29": [7.23, 1.32, 10.94], "O30": [9.91, 0.61, 10.91], "O31": [1.83, 5.92, 3.08], "O32": [3.13, 7.97, 2.15], "O33": [2.7, 1.44, 5.53], "O34": [10.83, 11.57, 8.2], "O35": [8.93, 3.02, 9.53], "O36": [5.44, 6.15, 1.56], "O37": [9.92, 4.56, 5.12], "O38": [10.57, 9.06, 7.38], "O39": [4.81, 8.71, 12.05], "O40": [4.74, -0.13, -0.85], "O41": [8.76, 2.34, 4.22], "O42": [1.4, 4.73, 10.34], "O43": [5.26, 4.44, 10.68], "O44": [5.44, 7.28, 4.06], "O45": [7.19, 8.03, 7.38], "O46": [10.53, 6.99, 5.65], "O47": [8.61, 5.39, 2.57], "O48": [8.7, 2.24, 1.59], "O49": [7.46, 10.57, 0.38], "O50": [10.63, 3.26, 0.09], "O51": [1.69, 3.47, 1.33], "O52": [5.51, 6.9, 9.08], "O53": [4.97, 2.94, 6.67], "O54": [10.93, 4.89, 8.23], "O55": [8.29, 5.77, 8.56], "O56": [1.56, 8.15, 4.63], "O57": [6.59, 11.63, 8.61], "O58": [1.82, 9.71, 7.11], "O59": [1.99, 11.42, 9.68], "O60": [3.05, 2.33, 10.8], "O61": [9.18, 7.98, 10.01], "O62": [1.12, 0.97, 0.16], "O63": [9.67, 8.7, 1.1], "O64": [7.14, 6.5, 11.04], "O65": [0.72, 9.73, 2.76], "O66": [3.63, 1.03, 1.75], "O67": [6.24, 3.42, 4.28], "O68": [1.26, 0.86, 3.19], "O69": [10.63, 0.6, 5.22], "O70": [8.32, 10.63, 6.8], "O71": [10.82, 6.96, 3.08], "O72": [11.19, 9.85, 10.6], "O73": [8.25, 7.74, 4.51], "O74": [9.77, 11.05, 2.4], "Ta75": [10.14, 10.75, 6.67], "Ta76": [4.39, 1.2, 6.33], "Ta77": [9.17, 4.08, 8.09], "Ta78": [6.02, 10.81, 4.24], "Ta79": [3.07, 0.58, 0.01], "Ta80": [1.41, 4.15, 3.03], "Ta81": [7.3, 2.46, 2.95], "Ta82": [11.18, 10.98, 3.55], "Ta83": [1.27, 3.03, 11.06], "Ta84": [6.26, 4.25, 5.96], "Ta85": [4.24, 5.78, 9.75], "Ta86": [8.92, 2.14, 11.29], "Ta87": [6.42, 4.98, 0.48], "Ta88": [9.8, 4.78, 1.17], "Ta89": [3.02, 1.44, 3.56], "Ta90": [6.43, 11.18, 10.41], "Ta91": [1.08, 5.91, 8.8], "Ta92": [5.16, 7.96, 2.25], "Ta93": [10.33, 2.7, 5.2], "Ta94": [8.29, 9.75, 1.81], "Ta95": [1.19, 7.81, 2.8], "Ta96": [0.49, 8.29, 6.22], "Ta97": [10.72, 8.1, 11.14], "Ta98": [2.96, 10.22, 8.42], "Ta99": [6.54, 9.98, 7.49], "Ta100": [7.51, 7.32, 9.38], "Ta101": [2.94, 8.55, 11.71], "Ta102": [0.22, 0.26, 10.04], "Ta103": [6.63, 7.31, 5.51], "Ta104": [9.4, 6.22, 4.26], "Se105": [4.39, 12.11, 4.33]}}, "gap_in_hse06_ev": 5.05, "gap_in_r2scan_ev": 3.94, "levels": [{"charges": "+2/+1", "above_valence_edge_in_hse06_ev": 3.01, "below_conduction_edge_in_hse06_ev": 2.04, "above_valence_edge_in_r2scan_ev": 2.13}, {"charges": "+1/0", "above_valence_edge_in_hse06_ev": 2.84, "below_conduction_edge_in_hse06_ev": 2.21, "above_valence_edge_in_r2scan_ev": 2.12}, {"charges": "0/−1", "above_valence_edge_in_hse06_ev": 4.52, "below_conduction_edge_in_hse06_ev": 0.53, "above_valence_edge_in_r2scan_ev": 3.68, "notes_on_hse06": ["Here the spin changes on the atoms beside the Se, and hardly on the Se itself."]}, {"charges": "+2/0", "above_valence_edge_in_hse06_ev": 2.93, "below_conduction_edge_in_hse06_ev": 2.12, "above_valence_edge_in_r2scan_ev": 2.12}], "vertical_levels": [{"from_charge": "+1", "to_charge": "+2", "above_valence_edge_in_hse06_ev": 0.71, "below_conduction_edge_in_hse06_ev": 4.34}, {"from_charge": "+1", "to_charge": "0", "above_valence_edge_in_hse06_ev": 4.07, "below_conduction_edge_in_hse06_ev": 0.99}, {"from_charge": "0", "to_charge": "+1", "above_valence_edge_in_hse06_ev": 1.2, "below_conduction_edge_in_hse06_ev": 3.85}, {"from_charge": "−1", "to_charge": "0", "above_valence_edge_in_hse06_ev": 3.56, "below_conduction_edge_in_hse06_ev": 1.49}], "u_by_charge_in_hse06_ev": {"+1": -0.17, "0": 1.67}, "states_in_hse06": [{"charge": "+2", "unpaired_electrons": 0, "carriers": "on or beside the defect", "lowest_of_the_charges_tried_at_fermi_levels": "below 2.93 eV", "formation_energy_in_r2scan_ev": -0.26, "correction_included_in_hse06_ev": 0.53, "bonds_of_the_added_Se": "O at 1.86, Ta at 2.79 Å", "new_bonds_between_anions": ["O23–Se105 at 1.86 Å"], "unpaired_electrons_tried_in_either_method": [0, 2], "starts": {"HSE06": 1, "r²SCAN": 11}, "largest_force_ev_per_angstrom": 0.027, "relaxed_positions_of_atoms_that_moved_over_0.15_angstrom": {"O2": [5.75, 1.04, 3.4], "O4": [3.57, 0.57, 8.0], "O6": [8.27, 4.1, 11.87], "O8": [6.91, 9.69, 9.35], "O11": [4.64, 9.83, 7.65], "O12": [7.0, 8.59, 1.97], "O14": [7.75, -0.87, 3.4], "O15": [6.33, 9.4, 5.52], "O16": [6.24, 3.57, 1.79], "O20": [3.11, 3.15, 3.62], "O22": [6.08, 11.78, 6.02], "O23": [4.94, 9.88, 2.98], "O25": [0.57, 3.1, 4.55], "O29": [7.22, 1.46, 10.65], "O33": [3.93, 1.33, 5.44], "O41": [8.6, 2.33, 4.11], "O44": [5.46, 7.43, 4.03], "O48": [8.2, 1.81, 1.57], "O49": [7.4, 10.73, 0.27], "O50": [10.54, 3.17, 0.28], "O53": [5.18, 3.12, 7.17], "O57": [6.13, 11.88, 8.41], "O67": [6.17, 3.49, 4.45], "O68": [1.57, 0.75, 3.55], "O70": [8.33, 10.77, 6.95], "Ta76": [4.92, 1.28, 7.03], "Ta81": [7.03, 2.41, 3.02], "Ta84": [6.3, 4.34, 6.07], "Ta89": [3.36, 1.33, 3.58], "Ta90": [6.37, 11.36, 10.31], "Ta94": [8.31, 9.94, 1.67], "Ta100": [7.57, 7.23, 9.27], "Se105": [3.56, 10.22, 4.18]}}, {"charge": "+1", "unpaired_electrons": 1, "carriers": "on or beside the defect", "formation_energy_in_r2scan_ev": 1.88, "correction_included_in_hse06_ev": 0.19, "bonds_of_the_added_Se": "Ta at 2.65, Ta at 2.70 Å", "atoms_with_most_spin": [{"atom": "Se105", "spin": 0.78}, {"atom": "O33", "spin": 0.11, "from_the_added_atom_angstrom": 2.7, "bonds": "Ta at 1.85, Ta at 2.01 Å"}], "unpaired_electrons_tried_in_either_method": [1], "starts": {"HSE06": 1, "r²SCAN": 13}, "largest_force_ev_per_angstrom": 0.025, "relaxed_positions_of_atoms_that_moved_over_0.15_angstrom": {"O2": [5.7, 1.03, 3.4], "O4": [3.57, 0.53, 7.95], "O6": [8.28, 4.08, 11.88], "O8": [6.93, 9.67, 9.32], "O9": [7.78, 3.66, 7.02], "O11": [4.64, 9.75, 7.69], "O12": [7.09, 8.5, 1.94], "O14": [7.68, -0.84, 3.37], "O16": [6.27, 3.56, 1.81], "O20": [3.09, 3.16, 3.62], "O22": [5.98, 11.71, 5.99], "O23": [5.04, 9.8, 2.89], "O29": [7.24, 1.41, 10.63], "O33": [3.94, 1.54, 5.43], "O41": [8.61, 2.31, 4.11], "O48": [8.2, 1.77, 1.56], "O49": [7.39, 10.69, 0.27], "O50": [10.55, 3.15, 0.27], "O53": [5.25, 3.13, 7.23], "O57": [6.14, 11.85, 8.39], "O58": [1.7, 9.65, 7.24], "O64": [7.25, 6.36, 10.97], "O67": [6.18, 3.45, 4.47], "O68": [1.47, 0.89, 3.35], "O70": [8.31, 10.76, 6.89], "O74": [9.89, 10.97, 2.48], "Ta76": [4.92, 1.3, 6.99], "Ta81": [7.02, 2.37, 3.04], "Ta82": [11.34, 10.98, 3.58], "Ta84": [6.32, 4.32, 6.08], "Ta89": [3.31, 1.33, 3.53], "Ta90": [6.38, 11.32, 10.28], "Ta94": [8.28, 9.92, 1.69], "Ta100": [7.57, 7.24, 9.27], "Se105": [3.26, 10.59, 4.76]}}, {"charge": "0", "unpaired_electrons": 0, "lowest_of_the_charges_tried_at_fermi_levels": "above 2.93 eV and below 4.52 eV", "formation_energy_in_r2scan_ev": 3.99, "bonds_of_the_added_Se": "Ta at 2.59, Ta at 2.67, Ta at 2.79 Å", "unpaired_electrons_tried_in_either_method": [0], "starts": {"HSE06": 2, "r²SCAN": 10}, "largest_force_ev_per_angstrom": 0.025, "relaxed_positions_of_atoms_that_moved_over_0.15_angstrom": {"O2": [5.76, 1.06, 3.43], "O4": [3.62, 0.56, 7.93], "O6": [8.24, 4.1, 11.85], "O9": [7.78, 3.69, 7.01], "O13": [11.18, 9.88, 5.16], "O14": [7.67, -0.87, 3.42], "O16": [6.26, 3.53, 1.8], "O20": [3.11, 3.23, 3.23], "O22": [5.95, 11.82, 6.05], "O23": [5.07, 9.79, 2.94], "O33": [3.56, 2.12, 5.27], "O48": [8.28, 1.84, 1.62], "O50": [10.51, 3.17, 0.2], "O51": [1.55, 3.54, 1.27], "O53": [5.26, 3.0, 7.07], "O58": [1.76, 9.61, 7.26], "O67": [6.22, 3.53, 4.41], "O68": [1.42, 0.96, 3.23], "O74": [9.88, 10.94, 2.53], "Ta76": [4.57, 1.28, 6.56], "Ta81": [7.06, 2.38, 3.07], "Ta82": [11.35, 11.0, 3.59], "Ta89": [3.23, 1.37, 3.45], "Se105": [3.3, 10.88, 4.93]}}, {"charge": "−1", "unpaired_electrons": 1, "carriers": "on or beside the defect", "lowest_of_the_charges_tried_at_fermi_levels": "above 4.52 eV", "formation_energy_in_r2scan_ev": 7.67, "correction_included_in_hse06_ev": -0.08, "bonds_of_the_added_Se": "Ta at 2.57, Ta at 2.62, Ta at 2.89 Å", "atoms_with_most_spin": [{"atom": "Ta78", "spin": 0.3, "from_the_added_atom_angstrom": 2.6, "bonds": "O at 1.86, O at 1.94, O at 2.03, O at 2.05, O at 2.08, Se at 2.62 Å"}, {"atom": "Ta89", "spin": 0.3, "from_the_added_atom_angstrom": 2.6, "bonds": "O at 1.93, O at 1.93, O at 1.94, O at 1.99, O at 2.51, Se at 2.57 Å"}], "unpaired_electrons_tried_in_either_method": [1], "starts": {"HSE06": 1, "r²SCAN": 7}, "largest_force_ev_per_angstrom": 0.02, "relaxed_positions_of_atoms_that_moved_over_0.15_angstrom": {"O2": [5.83, 1.1, 3.37], "O4": [3.64, 0.57, 7.97], "O6": [8.26, 4.12, 11.84], "O9": [7.79, 3.69, 6.99], "O13": [11.21, 9.88, 5.19], "O14": [7.6, -0.91, 3.41], "O16": [6.27, 3.55, 1.77], "O20": [3.1, 3.15, 3.24], "O22": [5.96, 11.83, 6.04], "O23": [5.0, 9.8, 2.88], "O33": [3.67, 2.1, 5.28], "O48": [8.31, 1.88, 1.6], "O50": [10.53, 3.16, 0.17], "O51": [1.58, 3.59, 1.24], "O53": [5.29, 3.03, 7.11], "O58": [1.72, 9.6, 7.31], "O66": [3.74, 0.94, 1.65], "O67": [6.23, 3.57, 4.41], "O68": [1.45, 0.89, 3.25], "O74": [9.88, 10.95, 2.55], "Ta76": [4.63, 1.3, 6.63], "Ta78": [5.72, 10.86, 4.22], "Ta81": [7.1, 2.43, 3.05], "Ta82": [11.38, 10.99, 3.59], "Ta89": [3.33, 1.25, 3.52], "Se105": [3.24, 10.8, 5.04]}}]}